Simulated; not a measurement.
{"formula": "Cs2Np3O8(SeO3)2", "space_group": "P-1", "property": "magnetic ground state among collinear orders", "method": {"name": "r²SCAN+U (U = 1 eV on Np)", "program": "dft", "known_error": "Our tests don't give its error for the magnetic order of a compound of Np or Pu, and it can choose the wrong order, or give one to a crystal that really has none."}, "notes": ["The moments are spins alone, and a site's is that within a sphere whose radius is about 0.4 of its atom's shortest bond.", "A label such as Np1 counts that element's sites, in the structure's order.", "The values with spin–orbit coupling rest on a further run, with no atom moved and the spins started along c. All the others leave it out. A small change in an actinide's spin doesn't show that the coupling matters little.", "The moments on neptunium are the spins alone, without the orbital moment, which opposes the spin and is usually as large or larger. The real moments on neptunium, and their order, may be quite different, or they may vanish.", "With spin–orbit coupling a gap in r²SCAN+U is usually too narrow, so it needn't be nearer the real one than the gap without."], "caution": "Some of these results are doubtful; see the notes after them.", "structure": {"cell": {"a": 6.92, "b": 7.72, "c": 8.672, "alpha": 112.11, "beta": 99.17, "gamma": 100.64}, "sites": [["Cs", "2i", 0.2902, 0.6533, 0.1927], ["Np", "1a", 0, 0, 0], ["Np", "2i", 0.4057, 0.8099, 0.7754], ["Se", "2i", 0.1446, 0.3196, 0.4423], ["O", "2i", 0.0289, 0.7381, 0.7477], ["O", "2i", 0.0539, 0.1771, 0.9162], ["O", "2i", 0.2359, 0.5604, 0.4994], ["O", "2i", 0.3157, 0.9794, 0.0238], ["O", "2i", 0.3209, 0.2214, 0.355], ["O", "2i", 0.3713, 0.9824, 0.6918], ["O", "2i", 0.4299, 0.6261, 0.8492]], "relaxed_in": "r²SCAN+U (U = 1 eV on Np)", "starting_structure": "a guess, made by putting other elements into another crystal's structure, and relaxing or resizing it with learned potentials"}, "values": {"magnetic_order": "ferrimagnetic", "kind_of_order_is_decided_in_this_method": false, "net_moment_μB_per_formula_unit": 1.0, "magnetisation_T": 0.029, "site_moments_μB": {"Np1": 0.82, "Np2": [0.8, -0.8], "O2": -0.04, "O4": -0.03, "O6": [0.04, -0.04], "O7": [0.04, -0.04]}, "with_spin_orbit": {"sizes_of_spin_moments_μB": {"Np": 0.74}, "net_spin_moment_μB_per_formula_unit": 0.93}, "without_it_on_the_same_k_points": {"sizes_of_spin_moments_μB": {"Np": 0.81}, "net_spin_moment_μB_per_formula_unit": 1.0}, "list_of_orders": [{"order": "spins opposed in all of the Np2–Np2 pairs at 3.72 Å, none of the Np1–Np2 pairs at 3.87 Å and none of the Np2–Np2 pairs at 5.87 Å", "energy_meV_per_magnetic_atom": -1.6}, {"order": "spins opposed in all of the Np2–Np2 pairs at 3.72 Å, none of the Np1–Np2 pairs at 3.87 Å and all of the Np2–Np2 pairs at 5.87 Å", "energy_meV_per_magnetic_atom": -1.6}, {"order": "spins opposed in none of the Np2–Np2 pairs at 3.72 Å and all of the Np1–Np2 pairs at 3.87 Å", "energy_meV_per_magnetic_atom": -0.8}, {"order": "the ground state's order (spins opposed in all of the Np2–Np2 pairs at 3.72 Å and half of the Np1–Np2 pairs at 3.87 Å)", "energy_meV_per_magnetic_atom": -0.7}, {"order": "parallel spins", "energy_meV_per_magnetic_atom": 0}]}, "ground_state": {"method": "r²SCAN+U", "program": "dft", "energy_above_hull_meV_per_atom": 0}, "notes_on_the_results": {"notes": ["By their coarse meshes of k-points, the list's energies can be several meV off.", "The magnetic order is undecided, since the lowest states are too close to rank with confidence. One of them has opposed spins and no net moment, and the values are for another. Spins are opposed in all of the Np2–Np2 pairs at 3.72 Å and in half of the Np1–Np2 pairs at 3.87 Å.", "No state is clearly lower than this one, of those found from 18 collinear starts. The list's distances and energies, per Np, are from rougher runs with fewer k-points, on the structure relaxed from parallel spins. With the full k-points, and relaxed only where that promised a gain, this state lies 0.7 meV per Np below parallel spins. Relaxing this order promised next to no gain, so its structure is the one to which the parallel start relaxed. In the rougher runs, an opposed order at −0.3 meV per Np has a gap in r²SCAN+U that is 0.17 eV wider than parallel spins'. The list leaves out further states, from −0.3 up.", "The electrons with a U may settle in several states, and this is the lowest that a search found in this cell."]}}